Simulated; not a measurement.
{"formula": "CuHgF3", "space_group": "P-1", "property": "effective masses", "method": {"name": "r²SCAN without spin–orbit coupling or phonons, as the bare bands' conductivity masses, averaged over each edge's carriers at 300 K", "program": "The DFT code and BoltzTraP2 26.3.1"}, "notes": ["A carrier's mass is the harmonic mean over directions.", "The distance to the next band is the least at one k-point, among the states within 0.1 eV of the edge.", "The moments are held in their order, which a real crystal may have lost at 300 K. Another order, even of nearly the same energy, can halve or double a heavy mass.", "Values are capped at 50 mₑ. A heavier mass is only rough, and the interpolation's noise can make it far too light.", "The remaining notes are on the crystal's structure and ground state.", "r²SCAN can choose the wrong magnetic order, or give one to a crystal that really has none."], "caution": "Some of these results are doubtful; see the notes after them.", "values": {"electron_mass_mₑ": 6.9, "electron_masses_by_direction_mₑ": {"at 12° from [01−1]": 4.2, "at 19° from [011]": 5.6, "normal to the bc plane": "over 50"}, "electron_density_of_states_mass_mₑ": 8.5, "effective_density_of_conduction_states_at_300_K_per_cm3": 6.2e+20, "distance_to_the_next_conduction_band_of_its_spin_eV": 0.04, "hole_mass_mₑ": 18, "hole_masses_by_direction_mₑ": {"at 15° from [111]": 8.7, "at 10° from [11−1]": 31, "at 17° from [1−10]": "over 50"}, "hole_density_of_states_mass_mₑ": 13, "effective_density_of_valence_states_at_300_K_per_cm3": 1.1e+21, "distance_to_the_next_valence_band_of_its_spin_eV": 0.2}, "structure": {"cell": {"a": 4.887, "b": 5.496, "c": 6.191, "alpha": 81.7, "beta": 78.92, "gamma": 76.82}, "sites": [["Cu", "1a", 0, 0, 0], ["Cu", "1b", 0, 0, 0.5], ["Hg", "2i", 0.4966, 0.4301, 0.3141], ["F", "2i", 0.1591, 0.1958, 0.2586], ["F", "2i", 0.1763, 0.1089, 0.7055], ["F", "2i", 0.3023, 0.7171, 0.0128]], "relaxed_in": "r²SCAN", "starting_structure": "a calculated one from the Alexandria database"}, "ground_state": {"method": "r²SCAN", "program": "dft", "energy_above_hull_meV_per_atom": 51, "magnetic_order": "antiferromagnetic"}, "notes_on_the_results": {"notes": ["Electrons: 4.15 mₑ at 12° from [01−1], 5.56 at 19° from [011] and 67 normal to the bc plane, with a harmonic mean of 6.88. Their density-of-states mass, with all bands and valleys, is 8.53 mₑ. At the edge's own wavevector, the next band of its spin lies 0.27 eV higher. Among the states within 0.1 eV of the edge, that vertical distance falls to about 0.04 eV.", "Holes: 8.71 mₑ at 15° from [111], 31.2 at 10° from [11−1] and 56 at 17° from [1−10], with a harmonic mean of 18.2. Their density-of-states mass, with all bands and valleys, is 12.7 mₑ. At the edge's own wavevector, the next band of its spin lies 0.28 eV lower. Among the states within 0.1 eV of the edge, that vertical distance falls to about 0.20 eV.", "The gap of these bands, 1.60 eV, is well under HSE06's, 3.54, but HSE06 can overstate the gaps of such compounds, so either may be the nearer.", "The magnetic cell is twice as large as the crystal's primitive cell. That folds the bands, so the next band can be the same one, brought from another wavevector.", "The remaining notes are on the crystal's structure and ground state.", "Without a U, the gap in r²SCAN of a compound with moments on an open d shell can be several times too narrow."], "on_the_method": {"known_error": "We have no test on magnets or on bands as narrow as its electrons' and holes', whose masses depend strongly on the functional, and whose real carriers often hop as small polarons."}}, "run_times": {"this_property": ["r²SCAN single point with band energies, 6 runs (20 atoms, 126 k-points, spin-polarised): from 18 s (bands at 1 k-point) to 2.5 min (bands at 320 k-points) on 16 vCPUs, summing to 7.0 min.", "BoltzTraP2, band interpolation and Boltzmann transport (20 atoms, 10 bands, 621 irreducible k-points): 10 s on 4 vCPUs (Intel Xeon).", "Together these used 1.9 vCPU-hours."]}}